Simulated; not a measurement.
{"formula": "Na3Cu(NO3)(P2O7)·3H2O", "space_group": "P2_1/m", "property": "magnetic ground state among collinear orders", "method": {"name": "r²SCAN", "program": "dft", "known_error": "On insulators without a U in our tests, it told rightly whether a magnet has a net moment or is an antiferromagnet in 124 of 135, missed measured ordered moments by 0.4 μB on average, and gave an order to 9 of 22 that really have none. Its competing phases and elements may have used any of our builds. Put on one zero, their energies agreed within 0.13 meV per atom in nine of ten, but about one magnetic run in fifty ended in another state."}, "notes": ["The moments are spins alone, and a site's is that within a sphere whose radius is about 0.4 of its atom's shortest bond.", "A label such as O8 counts that element's sites, in the structure's order."], "caution": "Some of these results are doubtful; see the notes after them.", "structure": {"cell": {"a": 7.224, "b": 8.22, "c": 9.879, "beta": 107.21}, "sites": [["Na", "2e", 0.3369, 0.25, 0.569], ["Na", "4f", 0.4696, 0.0359, 0.18], ["Cu", "2a", 0, 0, 0], ["P", "2e", 0.2314, 0.25, 0.8716], ["P", "2e", 0.8264, 0.25, 0.7531], ["N", "2e", 0.1204, 0.25, 0.2768], ["H", "2e", 0.5896, 0.25, 0.0017], ["H", "2e", 0.7677, 0.25, 0.1337], ["H", "4f", 0.1698, 0.5744, 0.6129], ["H", "4f", 0.3006, 0.6077, 0.519], ["O", "2e", 0.0172, 0.25, 0.15], ["O", "2e", 0.0417, 0.25, 0.7324], ["O", "2e", 0.041, 0.25, 0.3742], ["O", "2e", 0.3012, 0.25, 0.3071], ["O", "2e", 0.4055, 0.25, 0.8168], ["O", "2e", 0.6262, 0.25, 0.1048], ["O", "2e", 0.6816, 0.25, 0.6072], ["O", "4f", 0.1855, 0.5952, 0.1649], ["O", "4f", 0.2223, 0.0941, 0.9537], ["O", "4f", 0.2864, 0.5353, 0.5946]], "relaxed_in": "r²SCAN", "starting_structure": "a measured one from the Crystallography Open Database"}, "values": {"magnetic_order": "antiferromagnetic", "kind_of_order_is_decided_in_this_method": true, "net_moment_μB_per_formula_unit": 0.0, "site_moments_μB": {"Cu": [0.72, -0.72], "O8": [0.05, -0.05], "O9": [0.05, -0.05]}, "list_of_orders": [{"order": "spins opposed in all of the Cu–Cu pairs at 4.11 Å, none at 7.22 Å and all at 9.88 Å", "energy_meV_per_magnetic_atom": -4.9}, {"order": "the ground state's order (spins opposed in all of the Cu–Cu pairs at 4.11 Å, none at 7.22 Å and none at 9.88 Å)", "energy_meV_per_magnetic_atom": -4.9}, {"order": "spins opposed in all of the Cu–Cu pairs at 4.11 Å, all at 7.22 Å and all at 9.88 Å", "energy_meV_per_magnetic_atom": -4.9}, {"order": "spins opposed in all of the Cu–Cu pairs at 4.11 Å, all at 7.22 Å and none at 9.88 Å", "energy_meV_per_magnetic_atom": -4.9}, {"order": "parallel spins", "energy_meV_per_magnetic_atom": 0}]}, "ground_state": {"method": "r²SCAN", "program": "dft", "energy_above_hull_meV_per_atom": 0}, "notes_on_the_results": {"notes": ["By their coarse meshes of k-points, the list's energies can be several meV off.", "Spins are opposed in all of the Cu–Cu pairs at 4.11 Å. The spins form alternating (010) layers, 4.1 Å apart.", "This is the lowest state found from 13 collinear starts. The list's distances and energies, per Cu, are from rougher runs with fewer k-points, on the structure relaxed from parallel spins. With the full k-points, and relaxed only where that promised a gain, this state lies 4.9 meV per Cu below parallel spins. Relaxing this order promised next to no gain, so its structure is the one to which the parallel start relaxed. The list leaves out further states, from −2.5 up.", "Without a U, the gap in r²SCAN of a compound with moments on an open d shell can be several times too narrow."]}}